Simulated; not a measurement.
{"formula": "Sc2AgAl3", "space_group": "Fmmm", "property": "plasma frequency and Fermi velocity", "method": {"name": "r²SCAN", "program": "The DFT code and BoltzTraP2 26.3.1", "known_error": "In our tests on 28 metals, its plasma frequencies missed the measured ones by 13% in the median and were mostly too high, most of all in the magnets Fe and FeSn, at 1.7 and 2.6 times the measured."}, "notes": ["BoltzTraP2 interpolated the bands from 3007 irreducible k-points. The sums over the Fermi surface are at 300 K, without spin–orbit coupling. The plasma frequency is Drude's, unscreened. All electrons are taken to have one mean free path λ, which isn't calculated. Correlations that make electrons heavier are left out.", "These are the figures of the magnetic order that is given, and can change much with that order."], "caution": "The crystal's structure or ground state is in some doubt; see the notes after the results.", "structure": {"cell": {"a": 6.386, "b": 8.957, "c": 15.566}, "sites": [["Sc", "8f", 0.25, 0.25, 0.25], ["Sc", "8g", 0.2484, 0, 0], ["Ag", "8i", 0, 0, 0.3327], ["Al", "8i", 0, 0, 0.1666], ["Al", "16m", 0, 0.248, 0.4166]], "relaxed_in": "r²SCAN", "starting_structure": "a calculated one from the Alexandria database"}, "values": {"plasma_frequency_eV": 4.02, "rms_fermi_velocity_1e5_m_per_s": 4.39, "resistivity_times_mean_free_path_1e-16_ohm_m2": 14.7, "lowest_plasma_frequency_eV": 3.76, "highest_plasma_frequency_eV": 4.39, "resistivity_times_mean_free_path_along_best_axis_1e-16_ohm_m2": 12.9, "resistivity_times_mean_free_path_along_worst_axis_1e-16_ohm_m2": 16.0, "spin_polarisation_of_current_percent": -4}, "ground_state": {"method": "r²SCAN", "program": "dft", "energy_above_hull_meV_per_atom": 28, "magnetic_order": "ferromagnetic", "kind_of_order_is_decided_in_this_method": false}, "notes_on_the_results": {"notes": ["The plasma frequency is 4.39 eV along a, 3.88 along c and 3.76 along b, with a root mean square of 4.02.", "The resistivity times λ is 12.9 × 10⁻¹⁶ Ω m² along a, 15.6 along b and 16.0 along c, with a harmonic mean of 14.7.", "The mean plasma frequency is 2.78 eV for the majority spin and 2.90 eV for the minority spin, which add in squares. In these sums the two spins have 0.27 and 0.32 states per eV and atom, with root-mean-square velocities of 4.47 and 4.32 × 10⁵ m/s. With one relaxation time, the current's spin polarisation is 4%, in favour of the minority spin.", "The remaining notes are on the crystal's structure and ground state.", "The crystal lies 28 meV per atom above another structure of this formula, one from our own calculations in space group P6_3/mmc.", "The magnetic order is undecided, since the lowest states are too close to rank with confidence. DFT often gives a metal weak moments that the real one lacks, so this one's may not be real."]}, "run_times": {"this_property": ["r²SCAN single point with band energies, 13 runs (12 atoms, 384 k-points, spin-polarised): from 20 s (bands at 433 k-points) to 71 s (bands at 752 k-points) on 16 vCPUs, summing to 8.8 min.", "BoltzTraP2, band interpolation and Boltzmann transport, 5 runs (12 atoms): from 5 s (14 bands, 70 irreducible k-points) to 71 s (15 bands, 3,007 irreducible k-points) on 4 vCPUs (AMD EPYC), summing to 1.9 min.", "Together these used 2.5 vCPU-hours."]}}